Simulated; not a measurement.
{"formula": "In2WO4", "space_group": "P-3m1", "property": "shifts of the vibrations at Γ with pressure", "method": {"name": "harmonic modes at Γ, from force constants by perturbation theory in r²SCAN+U, in cells with 2% less and more volume, with the shape and atoms relaxed", "program": "The DFT code, with our own scripts for the modes and their slopes", "known_error": "In our tests on 14 insulators without moments, half of 62 measured slopes, all under 10 cm⁻¹ per GPa, were met within 0.4, and nine in ten within 1.1."}, "notes": ["A Grüneisen parameter is −d ln ν/d ln V, and a slope is that times the frequency over the bulk modulus, both at zero pressure and 0 K.", "A line whose frequency is imaginary or zero is given no shift.", "Under 50 cm⁻¹ neither a Grüneisen parameter nor a slope counts as a value, since a small error in the forces can change them much.", "In our tests, two codes' Grüneisen parameters differed by up to 0.15 for lines above 170 cm⁻¹, and mostly by up to 0.4 for those from 90 to 150, and none under 90 was compared. For a line near 90 cm⁻¹ that pressure softens fast, they were −5.9 and −4.4.", "Polar modes are taken at their transverse frequencies.", "A negative frequency is an imaginary one.", "The values leave out spin–orbit coupling.", "The remaining notes are on the crystal's structure and ground state.", "In our tests on oxides, the gap in r²SCAN with a U missed measured ones by 0.5 eV on average, and was about as often too wide as too narrow."], "caution": "Some of these results are doubtful; see the notes after them.", "values": {"highest_mode_slope_cm-1_per_GPa": null, "highest_mode_gruneisen_parameter": null, "least_gruneisen_parameter_of_modes_from_50_cm-1": null, "modes": [{"frequency_cm-1": -77, "symmetry": "A1u", "allowed_in": "neither Raman nor infrared", "gruneisen_parameter": null, "slope_cm-1_per_GPa": null, "kinetic_energy_and_motion": "O 100%; turns WO₄ groups"}, {"frequency_cm-1": -71, "symmetry": "A2g", "allowed_in": "neither Raman nor infrared", "gruneisen_parameter": null, "slope_cm-1_per_GPa": null, "kinetic_energy_and_motion": "O 100%; turns WO₄ groups"}, {"frequency_cm-1": -59, "symmetry": "A2u", "allowed_in": "infrared", "gruneisen_parameter": null, "slope_cm-1_per_GPa": null, "kinetic_energy_and_motion": "In 78%"}, {"frequency_cm-1": -46, "symmetry": "Eu", "allowed_in": "infrared", "gruneisen_parameter": null, "slope_cm-1_per_GPa": null, "kinetic_energy_and_motion": "In 63%, O 23%"}, {"frequency_cm-1": -39, "symmetry": "Eg", "allowed_in": "Raman", "gruneisen_parameter": null, "slope_cm-1_per_GPa": null, "kinetic_energy_and_motion": "In 80%"}, {"frequency_cm-1": 44, "symmetry": "Eu", "allowed_in": "infrared", "gruneisen_parameter": null, "slope_cm-1_per_GPa": null, "kinetic_energy_and_motion": "In 99%"}, {"frequency_cm-1": 50, "symmetry": "Eg", "allowed_in": "Raman", "gruneisen_parameter": null, "slope_cm-1_per_GPa": null, "kinetic_energy_and_motion": "W 64%, O 21%; shifts WO₄ groups"}, {"frequency_cm-1": 61, "symmetry": "Eu", "allowed_in": "infrared", "gruneisen_parameter": null, "slope_cm-1_per_GPa": null, "kinetic_energy_and_motion": "In 45%, O 41%"}, {"frequency_cm-1": 77, "symmetry": "A1g", "allowed_in": "Raman", "gruneisen_parameter": null, "slope_cm-1_per_GPa": null, "kinetic_energy_and_motion": "W 54%, In 34%; shifts WO₄ groups"}, {"frequency_cm-1": 78, "symmetry": "A2u", "allowed_in": "infrared", "gruneisen_parameter": null, "slope_cm-1_per_GPa": null, "kinetic_energy_and_motion": "In 100%"}, {"frequency_cm-1": 80, "symmetry": "Eu", "allowed_in": "infrared", "gruneisen_parameter": null, "slope_cm-1_per_GPa": null, "kinetic_energy_and_motion": "O 56%, In 43%; turns WO₄ groups"}, {"frequency_cm-1": 99, "symmetry": "Eg", "allowed_in": "Raman", "gruneisen_parameter": null, "slope_cm-1_per_GPa": null, "kinetic_energy_and_motion": "O 95%; turns WO₄ groups"}, {"frequency_cm-1": 137, "symmetry": "A1g", "allowed_in": "Raman", "gruneisen_parameter": null, "slope_cm-1_per_GPa": null, "kinetic_energy_and_motion": "In 64%, W 23%"}, {"frequency_cm-1": 137, "symmetry": "A2u", "allowed_in": "infrared", "gruneisen_parameter": null, "slope_cm-1_per_GPa": null, "kinetic_energy_and_motion": "In 73%, W 18%"}, {"frequency_cm-1": 243, "symmetry": "Eu", "allowed_in": "infrared", "gruneisen_parameter": null, "slope_cm-1_per_GPa": null, "kinetic_energy_and_motion": "O 81%, W 18%; bends WO₄ groups"}, {"frequency_cm-1": 285, "symmetry": "A2u", "allowed_in": "infrared", "gruneisen_parameter": null, "slope_cm-1_per_GPa": null, "kinetic_energy_and_motion": "O 81%, W 18%; bends WO₄ groups"}, {"frequency_cm-1": 287, "symmetry": "Eg", "allowed_in": "Raman", "gruneisen_parameter": null, "slope_cm-1_per_GPa": null, "kinetic_energy_and_motion": "O 88%; bends WO₄ groups"}, {"frequency_cm-1": 288, "symmetry": "Eu", "allowed_in": "infrared", "gruneisen_parameter": null, "slope_cm-1_per_GPa": null, "kinetic_energy_and_motion": "O 98%; bends WO₄ groups"}, {"frequency_cm-1": 291, "symmetry": "Eg", "allowed_in": "Raman", "gruneisen_parameter": null, "slope_cm-1_per_GPa": null, "kinetic_energy_and_motion": "O 97%; bends WO₄ groups"}, {"frequency_cm-1": 328, "symmetry": "A1g", "allowed_in": "Raman", "gruneisen_parameter": null, "slope_cm-1_per_GPa": null, "kinetic_energy_and_motion": "O 87%; bends WO₄ groups"}, {"frequency_cm-1": 784, "symmetry": "A1g", "allowed_in": "Raman", "gruneisen_parameter": null, "slope_cm-1_per_GPa": null, "kinetic_energy_and_motion": "O 89%; stretches W–O antisymmetrically"}, {"frequency_cm-1": 790, "symmetry": "Eu", "allowed_in": "infrared", "gruneisen_parameter": null, "slope_cm-1_per_GPa": null, "kinetic_energy_and_motion": "O 87%; stretches W–O antisymmetrically"}, {"frequency_cm-1": 799, "symmetry": "A2u", "allowed_in": "infrared", "gruneisen_parameter": null, "slope_cm-1_per_GPa": null, "kinetic_energy_and_motion": "O 89%; stretches W–O antisymmetrically"}, {"frequency_cm-1": 810, "symmetry": "Eg", "allowed_in": "Raman", "gruneisen_parameter": null, "slope_cm-1_per_GPa": null, "kinetic_energy_and_motion": "O 88%; stretches W–O antisymmetrically"}, {"frequency_cm-1": 932, "symmetry": "A2u", "allowed_in": "infrared", "gruneisen_parameter": null, "slope_cm-1_per_GPa": null, "kinetic_energy_and_motion": "O 100%; stretches W–O symmetrically"}, {"frequency_cm-1": 937, "symmetry": "A1g", "allowed_in": "Raman", "gruneisen_parameter": null, "slope_cm-1_per_GPa": null, "kinetic_energy_and_motion": "O 100%; stretches W–O symmetrically"}], "bulk_modulus_GPa": 26, "percent_change_of_axes_for_1_percent_of_volume": {"a": 0.36, "c": 0.29}}, "structure": {"cell": {"a": 6.162, "c": 8.229}, "sites": [["In", "1a", 0, 0, 0], ["In", "1b", 0, 0, 0.5], ["In", "2d", "1/3", "2/3", 0.1839], ["W", "2d", "1/3", "2/3", 0.6731], ["O", "2d", "1/3", "2/3", 0.454], ["O", "6i", 0.1766, 0.8234, 0.7461]], "relaxed_in": "r²SCAN+U (U = 3 eV on W)", "starting_structure": "a guess, made by putting other elements into another crystal's structure, and relaxing or resizing it with learned potentials"}, "ground_state": {"method": "r²SCAN+U", "program": "dft", "energy_above_hull_meV_per_atom": 228, "magnetic_order": "none"}, "notes_on_the_results": {"notes": ["An imaginary frequency means that in r²SCAN+U the crystal would distort along that vibration. Moving the atoms along the vibration at 77i cm⁻¹ would lower the space group to P321.", "No shift counts as a value, since the structure is unstable as calculated.", "Its harmonic spectrum, by frozen waves, has a mode of 77i cm⁻¹ at Γ, so the crystal may distort at 0 K, and all of this is for the undistorted structure.", "The remaining notes are on the crystal's structure and ground state.", "The lowest calculated mixture of competing phases rests on the fitted energy of W, with which that metal's compounds are usually off by 0.1 eV for each of its atoms, and seldom by over 0.3. Alloys and other metal-rich compounds of W are left out in r²SCAN+U, and one of them might lower the mixture."]}, "run_times": {"this_property": ["r²SCAN+U relaxation in a fixed cell, 5 runs (14 atoms, 144 k-points): from 7 s (1 step) to 16 s (6 steps) on 16 vCPUs (AMD EPYC), summing to 54 s.", "r²SCAN+U DFPT Γ-point phonons with their ground state, 3 runs (14 atoms, 72 k-points): 39 to 59 s each on 16 vCPUs (Intel Xeon), summing to 2.5 min.", "Together these used 55 vCPU-minutes."]}}